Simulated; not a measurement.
{"conductor": "Cu (fcc)", "boundary": "Σ5 (210)[001] symmetric tilt boundary", "disorientation_deg": 36.9, "guest": "Ni", "series": ["The resistance that guests add to the Σ5 (210)[001] symmetric tilt boundary of Cu (fcc)", "The resistance that Ni adds to conductors' grain boundaries"], "method": "Landauer transmission at zero bias between two semi-infinite perfect crystals, from plane-wave PAW DFT in our DFT code, in r²SCAN, PBEsol and LAK (the meta-GGA of Lebeda, Aschebrock and Kümmel), all on one structure. The junction's potential comes from a slab of 61 atoms, with about 15 Å or more of each crystal, k-points that span 38 Å or more, a Gaussian smearing of 0.1 eV and no search for lower electronic states. The program then solved that slab again with Fermi–Dirac occupations at 300 K, on k-points that it chose for an error of 1% in the resistance (924 inequivalent ones in r²SCAN, where the table of runs counts the first run's). Each crystal's potential comes from a bulk run of its own. The plane waves fade out smoothly around 480 eV in r²SCAN, 360 eV in PBEsol and 570 eV in LAK. The conductance per area, G, is averaged over the electrons' energies at 300 K, with the atoms at rest, and is summed over 1,988 inequivalent k-points in r²SCAN, which the program refined. With G₁ and G₂ the perfect crystals' ballistic conductances, the specific resistance is 1/G − (1/G₁ + 1/G₂)/2, a formula that takes the arriving electrons' directions to be randomised. 1 fΩ m² is 10⁻¹⁵ Ω m². Those sizes and methods are of the cell with 7.0 guests per nm². The clean boundary has the same cutoffs, in its own repeat.", "structure_found_by": "The clean boundary is flat, ordered and at 0 K. 1,082 trials on interatomic potentials, ranked by the learned potential PET-MAD, proposed its forms. r²SCAN relaxed the best in a periodic bicrystal, whose boundaries are about 12 Å apart, and this is the lowest that ended soundly, or the simplest that ties with it. It was then set between two perfect crystals at r²SCAN's lattice, which were held at the offset of that bicrystal's grains, and r²SCAN relaxed the 19 Å between them again, in a slab with about 7 Å or more of each. At 1.17 guests per nm², a learned potential proposed the guest's sites, r²SCAN relaxed 6 of them, and the lowest sound one was taken. Each denser cell starts from that site in a smaller repeat, with no new search, so it needn't be the lowest form at its coverage, and whether it would form wasn't calculated. Every cell was relaxed as a bicrystal with guests at one of its two boundaries, whose grains could part and slide, and then between perfect crystals as the clean one was. The guests are an ordered array, and not a random one. The dilute guest had no moment over 0.1 μB, so no cell has spin.", "tests": "On 15 ordered grain boundaries in 11 conductors, 25 Å of each crystal in the slab changed the resistance by at most 0.5%. Relaxing a region about 10 Å thicker around each of those boundaries changed its resistance by at most 2%. As a second code, SIESTA with TBtrans repeated 200 of our smaller ordered boundaries in PBEsol, on the same structures and by the same formula. Of those, 95 had a guest, and 183 were drawn at random. It gave no result on 2 more. Our DFT code's whole resistance differed from SIESTA's by a median 1.3%, and by at most 20%. In seven null tests, in which the guest was the host's own atom in a shaken supercell, the resistance came within 1.5% of the clean boundary's, and our margin for a real change is twice that. Without the refined run, what the guests add in the main method moved by a median 0.2% of the clean boundary's resistance, and by at most 3%, in 51 cells of 19 cases. A null test at copper's coherent twin was then 3.6% off, so without that run the margin is 7% at a boundary that reflects under a tenth.", "lab_check": "We found no usable measurement of what a known amount of an impurity adds to a boundary's resistance. On elemental metals' clean boundaries this method missed its lab check, as in earlier studies, since real polycrystals resisted up to several times as much.", "the_dilute_site": {"about": "In r²SCAN, PBEsol and RPBE, on r²SCAN's structures, scaled to each method's lattice, at a fixed length and at 0 K. A negative energy favours the boundary over the guest's lowest site in the bulk. In 20 tests, twice the area moved such an energy by about 0.04 eV on average (3 to 6% of the mean size), and by 0.2 eV at most. The lab check above isn't of these energies.", "sort": "in place of Cu", "distance_from_the_boundary's_plane_A": 3.41, "segregation_energy_eV": {"r²SCAN": 0.0, "PBEsol": 0.01, "RPBE": 0.0}}, "by_coverage": [{"guests_per_nm2": 1.17, "guests'_spacing_along_their_rows_and_between_those_A": [8.8, 9.8], "doubts": ["Some of these results are doubtful; see the notes after them."], "results": {"r²SCAN": {"specific_resistance_fOhm_m2": 0.158, "conductance_per_fOhm_m2": 0.9781, "perfect_crystal's_ballistic_conductance_per_fOhm_m2": 1.16, "percent_of_channels_reflected": 15.5, "program's_estimate_of_the_k_sum's_error_in_the_conductance_percent": 0.5}, "PBEsol": {"specific_resistance_fOhm_m2": 0.155, "conductance_per_fOhm_m2": 0.9824, "perfect_crystal's_ballistic_conductance_per_fOhm_m2": 1.16, "percent_of_channels_reflected": 15.3, "program's_estimate_of_the_k_sum's_error_in_the_conductance_percent": 0.5}, "LAK": {"specific_resistance_fOhm_m2": 0.162, "conductance_per_fOhm_m2": 0.9724, "perfect_crystal's_ballistic_conductance_per_fOhm_m2": 1.15, "percent_of_channels_reflected": 15.7, "program's_estimate_of_the_k_sum's_error_in_the_conductance_percent": 0.5}}, "clean_boundary's_specific_resistance_fOhm_m2": {"r²SCAN": 0.142, "PBEsol": 0.14, "LAK": 0.146}, "added_resistance_fOhm_m2": {"r²SCAN": 0.016, "PBEsol": 0.016, "LAK": 0.016}, "added_as_percent_of_the_clean": {"r²SCAN": 11, "PBEsol": 11, "LAK": 11}, "agreement": "All 3 methods with a value have it raise the resistance, by 11%.", "in_r²SCAN": {"guest's_neighbours_within_1.25_times_its_shortest_bonds_A": {"Cu": [2.39, 2.49, 2.49, 2.49, 2.5, 2.5, 2.5, 2.52, 2.55, 2.55, 2.58, 2.58]}, "widening_over_the_clean_boundary_A": -0.02, "grains'_slide_from_the_start_A": 0.01, "largest_change_in_a_distance_under_3.5_A_from_the_start_A": 0.03, "guest's_Bader_charge_e": -0.08}, "notes_on_the_results": {"doubts": ["In LAK this cell or the clean one lacks the second, refined self-consistent run, so their difference is less sure."]}}, {"guests_per_nm2": 3.5, "guests'_spacing_along_their_rows_and_between_those_A": [4.4, 6.5], "results": {"r²SCAN": {"specific_resistance_fOhm_m2": 0.192, "conductance_per_fOhm_m2": 0.9463, "perfect_crystal's_ballistic_conductance_per_fOhm_m2": 1.16, "percent_of_channels_reflected": 18.2, "program's_estimate_of_the_k_sum's_error_in_the_conductance_percent": 0.2}, "PBEsol": {"specific_resistance_fOhm_m2": 0.189, "conductance_per_fOhm_m2": 0.9509, "perfect_crystal's_ballistic_conductance_per_fOhm_m2": 1.16, "percent_of_channels_reflected": 18.0, "program's_estimate_of_the_k_sum's_error_in_the_conductance_percent": 0.2}, "LAK": {"specific_resistance_fOhm_m2": 0.198, "conductance_per_fOhm_m2": 0.9401, "perfect_crystal's_ballistic_conductance_per_fOhm_m2": 1.15, "percent_of_channels_reflected": 18.6, "program's_estimate_of_the_k_sum's_error_in_the_conductance_percent": 0.3}}, "clean_boundary's_specific_resistance_fOhm_m2": {"r²SCAN": 0.142, "PBEsol": 0.14, "LAK": 0.146}, "added_resistance_fOhm_m2": {"r²SCAN": 0.05, "PBEsol": 0.049, "LAK": 0.052}, "added_as_percent_of_the_clean": {"r²SCAN": 35, "PBEsol": 35, "LAK": 35}, "agreement": "All 3 methods with a value have it raise the resistance, by 35%.", "in_r²SCAN": {"guest's_neighbours_within_1.25_times_its_shortest_bonds_A": {"Cu": [2.39, 2.49, 2.49, 2.5, 2.5, 2.5, 2.5, 2.52, 2.55, 2.56, 2.58, 2.58]}, "widening_over_the_clean_boundary_A": -0.06, "grains'_slide_from_the_start_A": 0.02, "largest_change_in_a_distance_under_3.5_A_from_the_start_A": 0.12, "guest's_Bader_charge_e": -0.08}}, {"guests_per_nm2": 7.0, "guests'_spacing_along_their_rows_and_between_those_A": [3.6, 4.0], "results": {"r²SCAN": {"specific_resistance_fOhm_m2": 0.253, "conductance_per_fOhm_m2": 0.895, "perfect_crystal's_ballistic_conductance_per_fOhm_m2": 1.16, "percent_of_channels_reflected": 22.7, "program's_estimate_of_the_k_sum's_error_in_the_conductance_percent": 0.2}, "PBEsol": {"specific_resistance_fOhm_m2": 0.249, "conductance_per_fOhm_m2": 0.9, "perfect_crystal's_ballistic_conductance_per_fOhm_m2": 1.16, "percent_of_channels_reflected": 22.4, "program's_estimate_of_the_k_sum's_error_in_the_conductance_percent": 0.3}, "LAK": {"specific_resistance_fOhm_m2": 0.26, "conductance_per_fOhm_m2": 0.888, "perfect_crystal's_ballistic_conductance_per_fOhm_m2": 1.15, "percent_of_channels_reflected": 23.1, "program's_estimate_of_the_k_sum's_error_in_the_conductance_percent": 0.3}}, "clean_boundary's_specific_resistance_fOhm_m2": {"r²SCAN": 0.142, "PBEsol": 0.14, "LAK": 0.146}, "added_resistance_fOhm_m2": {"r²SCAN": 0.111, "PBEsol": 0.109, "LAK": 0.114}, "added_as_percent_of_the_clean": {"r²SCAN": 78, "PBEsol": 78, "LAK": 78}, "agreement": "All 3 methods with a value have it raise the resistance, by 78%.", "in_r²SCAN": {"guest's_neighbours_within_1.25_times_its_shortest_bonds_A": {"Cu": [2.38, 2.48, 2.49, 2.49, 2.5, 2.51, 2.51, 2.52, 2.56, 2.56, 2.57, 2.57]}, "widening_over_the_clean_boundary_A": -0.12, "grains'_slide_from_the_start_A": 0.11, "largest_change_in_a_distance_under_3.5_A_from_the_start_A": 0.1, "guest's_Bader_charge_e": -0.07}}], "the_boundary": {"about": "In r²SCAN, for the clean boundary in the periodic bicrystal. A bond joins atoms within 3.05 Å. An atom is disturbed if its neighbours lie, as a root mean square, over a tenth of the shortest bond from their places in either grain.", "lattice_constants_A": [3.576, 3.576, 3.576], "energy_J_m2": 0.999, "excess_volume_A3_per_A2": 0.35, "repeat's_area_A2": 14.3, "the_boundary's_plane_is": "a mirror", "disturbed_atoms_per_nm2": 35.0, "net_bonds_missing_per_nm2": 21.0, "shortest_distances_A": {"bicrystal": {"Cu–Cu": 2.27}, "bulk": {"Cu–Cu": 2.53}}}, "structure_at_7.0_guests_per_nm2": {"guest's_place_among_the_atoms_between_counted_from_0": 7, "repeat_in_the_plane_A": [[3.5757, 0.0, 0.0], [-1.7878, 3.9977, 0.0]], "lower_crystal": {"fills_the_heights_below_A": 2.962, "vectors_A": [[-3.5757, 0.0, 0.0], [-1.7878, -3.9977, 0.0], [-1.7878, -1.5991, 0.7995]], "atoms_A": [["Cu", 0.89, 0.801, 5.761]]}, "atoms_between_A": [["Cu", 0.89, 1.598, 3.354], ["Cu", 2.678, -0.002, 4.157], ["Cu", -0.897, 2.392, 4.952], ["Cu", 0.89, 0.79, 5.751], ["Cu", 0.89, 3.182, 6.547], ["Cu", 2.678, 1.578, 7.35], ["Cu", -0.898, 3.961, 8.146], ["Ni", 0.89, 2.371, 8.889], ["Cu", 2.678, 0.731, 9.711], ["Cu", -0.898, 3.148, 10.564], ["Cu", 0.89, 1.563, 11.132], ["Cu", 2.678, -0.005, 12.262], ["Cu", 0.89, 1.532, 13.397], ["Cu", -0.897, 3.127, 13.941], ["Cu", 2.678, 0.696, 14.824], ["Cu", 0.89, 2.336, 15.662], ["Cu", -0.897, 3.919, 16.422], ["Cu", 2.678, 1.516, 17.227], ["Cu", 0.89, 3.121, 18.034], ["Cu", 0.89, 0.723, 18.826], ["Cu", -0.897, 2.32, 19.626], ["Cu", 0.89, 3.921, 20.422], ["Cu", 0.89, 1.521, 21.226]], "upper_crystal": {"fills_the_heights_above_A": 21.617, "vectors_A": [[3.5757, 0.0, 0.0], [1.7878, 3.9977, 0.0], [1.7878, 1.5991, 0.7995]], "atoms_A": [["Cu", 0.89, 3.12, 18.02]]}}, "notes_on_the_results": {"doubts": ["In r²SCAN the guest hardly binds to this boundary, if at all, so it wouldn't gather there. Its site lies 3.4 Å from the plane, inside a grain."]}, "run_times": ["r²SCAN relaxation between two leads, in our DFT code, 2 runs (41 atoms): 29 to 66 s each on 16 vCPUs (AMD EPYC).", "r²SCAN relaxation of a bicrystal and its third vector, in our DFT code, 2 runs (180 atoms): 10 to 16 s each on one H200.", "r²SCAN relaxation between two leads, in our DFT code (246 atoms): 39 s on one H100.", "r²SCAN transmission in our DFT code, 2 runs (122 to 366 atoms): 334 to 5,966 s each on one H200.", "PBEsol transmission in our DFT code, 2 runs (122 to 366 atoms): 232 to 5,751 s each on one H200.", "transmission in our DFT code, with no result as it passed its time limit: 7,204 s on one H200.", "LAK transmission in our DFT code, in which at least one calculation stopped for want of memory: 251 s on 32 vCPUs (AMD EPYC).", "LAK transmission in our DFT code, 2 runs (122 to 366 atoms): 407 to 795 s each on one H200.", "r²SCAN transmission in our DFT code, 2 runs (61 atoms): 3,904 to 21,181 s each on 32 vCPUs (AMD EPYC).", "PBEsol transmission in our DFT code, 2 runs (61 atoms): 1,922 to 9,228 s each on 32 vCPUs (AMD EPYC).", "LAK transmission in our DFT code, 2 runs (61 atoms): 4,638 to 30,835 s each on 32 vCPUs (AMD EPYC).", "r²SCAN relaxation of a bicrystal and its third vector, in our DFT code, 4 runs (30 to 60 atoms): 11 to 53 s each on 16 vCPUs (AMD EPYC).", "r²SCAN relaxation between two leads, in our DFT code (82 atoms): 16 s on one H200."]}